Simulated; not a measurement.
{"formula": "Ba2CaSeO6", "space_group": "Fm-3m", "property": "Seebeck coefficient against doping and temperature", "of": {"carriers": "holes"}, "method": {"name": "Boltzmann equation at a constant relaxation time, on r²SCAN's bands with spin–orbit coupling", "program": "The DFT code and BoltzTraP2 26.3.1", "known_error": "In our only tests with gaps over 1 eV in r²SCAN, on three oxides and TiCoSb, whose gaps reach 2.2 eV, it fell short of all 14 measured coefficients, typically by a third."}, "notes": ["BoltzTraP2 interpolated the bands from 57 k-points that symmetry leaves distinct, and misses further points near the edges by about 1 meV.", "Each mass is that of one parabolic band with as many holes and the same conductivity or Seebeck coefficient.", "While one sign of carrier conducts, the coefficient depends on how the relaxation time changes with energy, and not on its length. The second set of values has scattering in proportion to the density of states, which in doped crystals missed measurements by more, nearly always falling short, and sometimes had the wrong sign.", "Doping only moves the Fermi level in the static crystal's bands, which is crude at 10²¹ per cm³. Phonon drag and polarons are left out, and whether the crystal can be so doped or so heated isn't calculated.", "The remaining notes are on the crystal's structure and ground state.", "The gap in r²SCAN is typically 20 to 30% too narrow, by our tests."], "caution": "Some of these results are doubtful; see the notes after them.", "values": {"net_doping_per_cm3": [1e+18, 1e+19, 1e+20, 1e+21], "seebeck_coefficient_microvolt_per_K": {"300 K": [765, 566, 369, 181], "600 K": [832, 634, 435, 238], "900 K": [864, 665, 467, 268]}, "seebeck_coefficient_with_scattering_by_density_of_states_microvolt_per_K": {"300 K": [702, 504, 311, 148], "600 K": [801, 603, 406, 214], "900 K": [844, 646, 448, 251]}, "conductivity_over_relaxation_time_1e18_per_ohm_m_s": {"300 K": [0.011, 0.11, 1.1, 10], "600 K": [0.0096, 0.096, 0.96, 9.4], "900 K": [0.0084, 0.084, 0.84, 8.2]}, "fermi_level_below_the_valence_band_top_eV": {"300 K": [-0.16, -0.1, -0.04, 0.03], "600 K": [-0.38, -0.26, -0.14, -0.01], "900 K": [-0.62, -0.44, -0.26, -0.07]}, "conductivity_mass_in_electron_masses": {"300 K": [2.6, 2.6, 2.6, 2.7], "600 K": [2.9, 2.9, 2.9, 3.0], "900 K": [3.3, 3.3, 3.3, 3.4]}, "seebeck_mass_in_electron_masses": {"300 K": [8.2, 8.2, 8.2, 8.1], "600 K": [6.9, 6.9, 6.9, 6.6], "900 K": [5.9, 5.9, 5.8, 5.7]}, "highest_power_factor_over_relaxation_time_1e10_W_per_m_K2_s": {"300 K": 34, "600 K": 53, "900 K": 59}, "doping_at_that_power_factor_per_cm3": {"300 K": 1e+21, "600 K": 1e+21, "900 K": 1e+21}, "seebeck_coefficient_at_that_power_factor_microvolt_per_K": {"300 K": 181, "600 K": 238, "900 K": 268}, "gap_of_these_bands_eV": 3.07}, "structure": {"cell": {"a": 8.203}, "sites": [["Ba", "8c", 0.25, 0.25, 0.25], ["Ca", "4a", 0, 0, 0], ["Se", "4b", 0.5, 0.5, 0.5], ["O", "24e", 0.2785, 0, 0]], "relaxed_in": "r²SCAN", "starting_structure": "a calculated one from the Materials Project"}, "ground_state": {"method": "r²SCAN", "program": "dft", "energy_above_hull_meV_per_atom": 0, "magnetic_order": "none"}, "notes_on_the_results": {"notes": ["The bands have a gap of 3.07 eV, against a gap of 3.07 eV without spin–orbit coupling.", "Within 0.3 eV of their top, the valence bands have maxima at Γ (one valley, shared by 2 bands) and at Γ (one valley, 0.02 eV lower).", "The highest power factor is sought among the dopings of 10¹⁷ to 10²¹ per cm³ that give the coefficient the carriers' own sign, and leave the Fermi level within 0.5 eV of the gap. At 300, 600 and 900 K it is still rising at one of those limits."]}, "run_times": {"this_property": ["r²SCAN+SOC single point with band energies, 2 runs (10 atoms, 4×4×4 k-mesh): 10 s (bands at 2 k-points) and 16 s (bands at 20 k-points) on 4 vCPUs (AMD EPYC).", "r²SCAN+SOC single point with band energies (10 atoms, 4×4×4 k-mesh, bands at 59 k-points): 10 s on 16 vCPUs (AMD EPYC).", "BoltzTraP2, band interpolation and Boltzmann transport (10 atoms, 8 bands, 57 irreducible k-points): 6 s on 4 vCPUs (AMD EPYC).", "BoltzTraP2, band interpolation and search for valleys (10 atoms, 8 bands, 57 irreducible k-points): 2 s on 4 vCPUs (AMD EPYC).", "Together these used 4.9 vCPU-minutes."]}}